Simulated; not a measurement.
{"formula": "Fe2O3", "space_group": "R-3c", "property": "orbital make-up of the electronic states", "method": {"name": "r²SCAN+U (U = 2.5 eV on Fe), with Löwdin's projections of the states", "program": "our DFT code", "known_error": "In our tests on eleven compounds of Cr to Ni, VASP's U, which acts on other orbitals than our DFT code's, gave the d states 1 to 9 points more of the valence edge, in one made the lowest empty state another band's, and moved the d states' centre up by up to 0.4 eV and the anion's p down by up to 0.6 in the five where those were compared, while another choice of orbitals often changes a share by 10 to 60% of itself."}, "notes": ["Our DFT code projects the states on free atoms' orbitals, made orthogonal by Löwdin's method, and our own script averages over energy, so counts and shares are approximate.", "A shell's centre is the mean energy of the middle 80% of its filled states, over all its element's atoms, and its marks are the means around their 10% and 90% points. Its count includes its share of the bonds, so a formally empty shell has one too.", "What a shell has below the lowest energy that is counted, as in the 2s bands of N, O and F, is left out, so its count can be short.", "Energies are from the valence-band top, and states are counted down to −12 eV. A shell may have gaps between its marks, so its centre is a mean and needn't be a level. Weight in a distant band can pull a mark far out, and the centre too.", "The U lowers the filled states of the shell that it acts on and raises the empty ones, so these figures depend on its size.", "The shares of the highest filled and the lowest empty state are means over any states that are degenerate with them. Those within 0.3 eV can differ, since a flatter band nearby can outweigh that state.", "The rest of the states lies in shells that aren't named, such as most elements' outer s, or in no orbital, as between the atoms. Most metals' empty p shells aren't projected on, so their neighbours' counts and shares take in part of that weight.", "The remaining notes are on the crystal's structure and ground state.", "In our tests on oxides, the gap in r²SCAN with a U missed measured ones by 0.5 eV on average, and was about as often too wide as too narrow.", "r²SCAN+U can choose the wrong magnetic order, or give one to a crystal that really has none."], "values": {"filled_shells": {"Fe 3d": {"electrons_per_atom": 5.7, "centre_eV": -5.55, "lower_mark_eV": -7.0, "upper_mark_eV": -1.7}, "O 2p": {"electrons_per_atom": 5.2, "centre_eV": -2.96, "lower_mark_eV": -6.3, "upper_mark_eV": -0.7}}, "shares_within_0.3_eV_of_the_valence_band_top_percent": {"O 2p": 76, "Fe 3d": 22, "the rest": 2}, "shares_within_0.3_eV_of_the_conduction_band_bottom_percent": {"Fe 3d": 90, "O 2p": 8, "the rest": 2}, "shares_of_the_highest_filled_state_percent": {"O 2p": 79, "Fe 3d": 19, "the rest": 1}, "shares_of_the_lowest_empty_state_percent": {"Fe 3d": 91, "O 2p": 6, "the rest": 3}}, "structure": {"cell": {"a": 5.048, "c": 13.784}, "sites": [["Fe", "12c", 0, 0, 0.145], ["O", "18e", 0.3055, 0, 0.25]], "relaxed_in": "r²SCAN+U (U = 2.5 eV on Fe)", "starting_structure": "a measured one from the Crystallography Open Database"}, "ground_state": {"method": "r²SCAN+U", "program": "our DFT code", "energy_above_hull_meV_per_atom": 0, "magnetic_order": "antiferromagnetic"}, "run_times": {"this_property": ["Our DFT code, r²SCAN+U single point with density of states (10 atoms, 6×6×6 k-mesh, 13×13×13 k-mesh for the density of states, spin-polarised): 24 s on 16 vCPUs (Intel Xeon)."]}}